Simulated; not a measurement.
{"formula": "Mg2Sn", "space_group": "Fm-3m", "property": "Seebeck coefficient against doping and temperature", "of": {"carriers": "holes"}, "method": {"name": "Boltzmann equation at a constant relaxation time, on HSE06's bands with spin–orbit coupling, as our own script fitted them to its levels and r²SCAN's", "program": "The DFT code and BoltzTraP2 26.3.1", "known_error": "In our tests on five undoped semimetals at 300 K, it had the wrong sign in two, and missed the measured coefficients by 8 to 79 μV/K, while it gave another, Fe₂VAl, a false gap of about 1 eV. In later tests with the DFT code on ScAs and WSi₂, whose bands overlap by over 1 eV, it had the right signs, and missed their small coefficients by up to 7 μV/K. In our tests on 16 doped crystals with gaps under 1 eV in r²SCAN, it missed 66 measured coefficients by 20 μV/K in the median, and nine in ten by under 70."}, "notes": ["BoltzTraP2 interpolated the bands from 200 k-points that symmetry leaves distinct, and misses further points near the edges by about 1 meV.", "The undoped values hang on the gap, and the coefficient above all on the assumption that electrons and holes have the same relaxation time.", "Each mass is that of one parabolic band with as many holes and the same conductivity or Seebeck coefficient. Those are of the holes alone, and count the undoped crystal's own among them.", "While one sign of carrier conducts, the coefficient depends on how the relaxation time changes with energy, and not on its length. The second set of values has scattering in proportion to the density of states, which in doped crystals missed measurements by more, nearly always falling short, and sometimes had the wrong sign.", "Doping only moves the Fermi level in the static crystal's bands, which is crude at 10²¹ per cm³. Phonon drag and polarons are left out, and whether the crystal can be so doped or so heated isn't calculated.", "The remaining notes are on the crystal's structure and ground state.", "With spin–orbit coupling a gap in r²SCAN is usually too narrow, so it needn't be nearer the real one than the gap without."], "caution": "Some of these results are doubtful; see the notes after them.", "structure": {"cell": {"a": 6.76}, "sites": [["Mg", "8c", 0.25, 0.25, 0.25], ["Sn", "4a", 0, 0, 0]], "relaxed_in": "r²SCAN", "starting_structure": "a measured one from the Crystallography Open Database"}, "values": {"net_doping_per_cm3": [1e+18, 1e+19, 1e+20, 1e+21], "seebeck_coefficient_microvolt_per_K": {"300 K": [-28, 110, 85, 29], "600 K": [-40, 3, 136, 59], "900 K": [-48, -29, 111, 86]}, "seebeck_coefficient_with_scattering_by_density_of_states_microvolt_per_K": {"300 K": [-9, 70, 37, 13], "600 K": [-19, 2, 65, 26], "900 K": [-19, -11, 50, 39]}, "conductivity_over_relaxation_time_1e18_per_ohm_m_s": {"300 K": [1.1, 1.3, 8.4, 68], "600 K": [3.9, 3.9, 8.5, 68], "900 K": [8.5, 8.4, 11, 68]}, "undoped_seebeck_coefficient_microvolt_per_K": {"300 K": -48, "600 K": -45, "900 K": -50}, "undoped_seebeck_coefficient_with_scattering_by_density_of_states_microvolt_per_K": {"300 K": -22, "600 K": -21, "900 K": -20}, "undoped_conductivity_over_relaxation_time_1e18_per_ohm_m_s": {"300 K": 1.1, "600 K": 3.9, "900 K": 8.5}, "undoped_carriers_of_each_sign_per_cm3": {"300 K": 4.7e+18, "600 K": 2e+19, "900 K": 4.6e+19}, "fermi_level_below_the_valence_band_top_eV": {"300 K": [-0.01, 0.02, 0.14, 0.45], "600 K": [-0.01, 0.01, 0.11, 0.44], "900 K": [0.0, 0.0, 0.09, 0.43]}, "conductivity_mass_in_electron_masses": {"300 K": [0.29, 0.3, 0.34, 0.41], "600 K": [0.33, 0.33, 0.35, 0.41], "900 K": [0.35, 0.35, 0.36, 0.42]}, "seebeck_mass_in_electron_masses": {"300 K": [0.5, 0.51, 0.64, 0.98], "600 K": [0.62, 0.62, 0.7, 1.0], "900 K": [0.73, 0.73, 0.77, 1.0]}, "highest_power_factor_over_relaxation_time_1e10_W_per_m_K2_s": {"300 K": 6.6, "600 K": 24, "900 K": 50}, "doping_at_that_power_factor_per_cm3": {"300 K": 3e+20, "600 K": 1e+21, "900 K": 1e+21}, "seebeck_coefficient_at_that_power_factor_microvolt_per_K": {"300 K": 53, "600 K": 59, "900 K": 86}, "with_a_coefficient_of_at_least_100_microvolt_per_K": {"highest_power_factor_over_relaxation_time_1e10_W_per_m_K2_s": {"300 K": 5.6, "600 K": 23, "900 K": 49}, "doping_at_that_power_factor_per_cm3": {"300 K": 6e+19, "600 K": 3e+20, "900 K": 7e+20}, "seebeck_coefficient_at_that_power_factor_microvolt_per_K": {"300 K": 101, "600 K": 101, "900 K": 101}}, "gap_of_these_bands_eV": 0.03}, "ground_state": {"method": "r²SCAN", "program": "dft", "energy_above_hull_meV_per_atom": 0, "magnetic_order": "none"}, "notes_on_the_results": {"notes": ["The bands are r²SCAN's, corrected by a fit to HSE06's own levels at 58 k-points. Near the edges the fit misses a point that is left out of it by about 1 meV, on average.", "The bands have a gap of 0.03 eV, against a gap of 0.04 eV in r²SCAN with spin–orbit coupling. A narrow gap or an overlap can change much with the method, and these results with it.", "Within 0.3 eV of their top, the valence bands have maxima at Γ (one valley, shared by 2 bands).", "The undoped crystal's own electrons and holes change the coefficient by 10 μV/K or more up to 10¹⁹ per cm³ at 300 K, up to 10²⁰ at 600 K and up to 10²⁰ at 900 K, and the second set's often at heavier doping and lower temperature too. Those values, of which some even have their sign reversed, hang on the gap, and on giving electrons and holes the same relaxation time.", "The highest power factor is sought among the dopings of 10¹⁷ to 10²¹ per cm³ that give the coefficient the carriers' own sign, and leave the Fermi level within 0.5 eV of the gap. At 600 and 900 K it is still rising at one of those limits. At 300, 600 and 900 K its coefficient is under 100 μV/K in size, so the carriers' own conduction of heat would leave a poor thermoelectric.", "The remaining notes are on the crystal's structure and ground state.", "In r²SCAN, a gap as narrow as this crystal's is often half the real one, or less."]}, "run_times": {"this_property": ["r²SCAN+SOC single point with band energies, 8 runs (3 atoms, 6×6×6 k-mesh): from 6 s (bands at 10 k-points) to 14 s (bands at 113 k-points) on 4 vCPUs (AMD EPYC), summing to 67 s.", "Gaussian-process model of a hybrid's correction to the bands, 3 runs: 1 to 2 s each on 4 vCPUs, summing to 5 s.", "HSE06+SOC single point with band energies, 2 runs (3 atoms, 5×5×5 k-mesh, light settings): 35 s (bands at 28 k-points) and 40 s (bands at 20 k-points) on 16 vCPUs (AMD EPYC).", "BoltzTraP2, band interpolation and Boltzmann transport (3 atoms, 5 bands, 200 irreducible k-points): 12 s on 4 vCPUs (Intel Xeon).", "BoltzTraP2, band interpolation and search for valleys (3 atoms, 5 bands, 200 irreducible k-points): 15 s on 4 vCPUs (Intel Xeon).", "Together these used 27 vCPU-minutes."]}}